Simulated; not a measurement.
{"formula": "Fe3Ge", "space_group": "Fm-3m", "property": "magnetic moments under pressure", "method": {"name": "r²SCAN, from cells of slightly less and more volume with the shape and atoms relaxed, at 0 K", "program": "dft", "known_error": "In our tests of r²SCAN on three strongly magnetic metals, the net moment's fall with pressure was within 12% of the measured one in two of them, but three times too small in YFe₂, and in 29 crystals whose d ln m/d ln V was 1 or more, another meta-GGA found no magnetic order in half, and typically differed by a factor of two in the rest."}, "notes": ["The remaining notes are on the crystal's structure and ground state.", "A real form can lie above another if it is made at high pressure or temperature. DFT can also misrank two forms, as r²SCAN puts rutile above anatase, and hcp Co above bcc.", "r²SCAN puts the magnetic metals Cr, Fe and Co too low in energy beside many of their compounds, so one that has been made can seem unstable, most of all where that element is among its competing phases.", "r²SCAN can give a metal moments that are too large, or that the real one lacks, and can choose the wrong order."], "caution": "Some of these results are doubtful; see the notes after them.", "values": {"log_moment_slope_with_log_volume": 1.0, "hydrostatic_bulk_modulus_GPa": 155}, "structure": {"cell": {"a": 5.753}, "sites": [["Fe", "4a", 0, 0, 0], ["Fe", "8c", 0.25, 0.25, 0.25], ["Ge", "4b", 0.5, 0.5, 0.5]], "relaxed_in": "r²SCAN", "starting_structure": "a calculated one from the Materials Project"}, "ground_state": {"method": "r²SCAN", "program": "dft", "energy_above_hull_meV_per_atom": 65, "magnetic_order": "ferromagnetic"}, "notes_on_the_results": {"notes": ["With 2% less and more volume (steps of 0.02 in ln V), and the shape and atoms relaxed, in the same magnetic order, the pressure changes by +3.21 and −3.00 GPa, which is a bulk modulus of 155 GPa.", "The integral of the spin density's size, which is 2.00 μB per atom, changes by −2.10% when squeezed and by +1.91% when stretched, so d ln m/d ln V is 1.00. The net moment changes by −0.159 and +0.138 μB per formula unit.", "In this method a strain lowers the structure's energy, so it is mechanically unstable, and these results are for it with its symmetry kept.", "The remaining notes are on the crystal's structure and ground state.", "The crystal lies 65 meV per atom above another structure of this formula, one from the Materials Project in space group Pm-3m."]}, "run_times": {"this_property": ["r²SCAN relaxation in a fixed cell, 3 runs (4 atoms, 16×16×16 k-mesh, spin-polarised, 1 step): 9 to 18 s each on 16 vCPUs, summing to 41 s."]}}